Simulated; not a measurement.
{"title": "The residual resistivity of W (bcc) with Nb on sites of W, 12.0 for each 100 of all its sites", "composition, at.%": {"W": 88.0, "Nb": 12.0}, "the perfect crystal": "W (bcc), Im-3m (229)", "series": ["The residual resistivity of W (bcc) with Nb on sites of W", "The residual resistivity of W (bcc) with defects, about 12 for each 100 of all the crystal's sites", "The residual resistivity of metals with Nb on sites of the host, about 12 for each 100 of all the crystal's sites"], "method": "The Kubo–Greenwood formula, summed by our own script on the levels and velocities of plane-wave PAW DFT in VASP 6.6.1, in r²SCAN, PBEsol and LDA, all on structures that PBEsol relaxed at 400 eV on 2×2×2 k-points. Each method has one self-consistent run on each cell, on 8 other inequivalent k-points, at 400 eV, with a Gaussian smearing of 0.1 eV and the PBE PAW datasets Nb_pv and W. The runs have no spin, and no moments were tried. A periodic cell conducts perfectly by itself, so each one's conductivity, as a mean over directions, was summed with an added scattering rate η of 0.1 to 0.5 eV (a Lorentzian's half width), and fitted to 1/(ρ + aη) + cη. The result is the cells' mean ρ, and the extrapolation is our own. The atoms are at rest, so it leaves out phonons, as well as grain boundaries, surfaces, spin–orbit coupling and localisation beyond the cell.", "structures found by": "Three supercells of different shapes each had 200 W sites. In each, 24 random W atoms were replaced by Nb. Each cell was shaken and relaxed on the learned potential PET-MAD, and PBEsol then relaxed its atoms and its cell. The disorder is frozen in, and wasn't annealed. We didn't calculate whether the crystal would hold so much, or would hold it in this form, so a real film may instead have other defects, clusters or a second phase.", "our tests": "We compared about 680 of our results with about 3 defects for each 100 sites, in PBEsol, with the dilute limit by another method and program, which they needn't match exactly. In hosts with ample carriers, about 530 defects with no spin gave a median of 0.99 times that limit, with four fifths between 0.78 and 1.22 times, and all between 0.3 and 2.5. Another 70 weak scatterers, whose limit is under 5 µΩ·cm, gave 0.8 to 2.3 times, and 34 that were run with spin 0.2 to 1.9. In semimetals and other hosts with few carriers, 46 gave 0.1 to 3.3 times. That leaves out the cases that we call unresolved and ten whose guests lay in another place, and no larger amount was compared. The functionals share these errors, so their spread is no bound on them.", "lab check": "This method narrowly passed its lab check on crystals. r²SCAN (or PBEsol, for three with moments) was off by a factor of 1.32 on average, where our limit for passing is 1.35, against the measured residual resistivities of 21 crystals with 2 to 26% of vacancies or solutes. It gave 0.6 to 1.3 times the measured value, but 3.5 times for one nitride whose perfect crystal is unstable. It put in the right order all ten pairs that differ only in amount, and whose measured values differ by over 20%. None had interstitials or exchanged atoms, and none was of NiAl, TiN, Ru, Mo, Rh or Ir.", "doubts": ["Spin–orbit coupling, which these values lack, raised the resistivity of a lone defect of their sort by 45% in our other runs.", "Some of these results are doubtful; see the notes after them."], "results": {"r²SCAN": {"the residual resistivity, in µΩ·cm": 3.9, "the same from each cell alone, µΩ·cm": [4.1, 4.6, 2.9], "the same from η of 0.2 to 0.6 eV, µΩ·cm": 4.9, "the same for the perfect crystal, which should give zero, µΩ·cm": 0.1, "states at the Fermi level, per eV and atom": 0.34, "the perfect crystal's states there": 0.4}, "PBEsol": {"the residual resistivity, in µΩ·cm": 3.3, "the same from each cell alone, µΩ·cm": [3.4, 3.9, 2.6], "the same from η of 0.2 to 0.6 eV, µΩ·cm": 4.3, "the same for the perfect crystal, which should give zero, µΩ·cm": 0.1, "states at the Fermi level, per eV and atom": 0.37, "the perfect crystal's states there": 0.44}, "LDA": {"the residual resistivity, in µΩ·cm": 3.1, "the same from each cell alone, µΩ·cm": [3.0, 3.8, 2.3], "the same from η of 0.2 to 0.6 eV, µΩ·cm": 3.9, "the same for the perfect crystal, which should give zero, µΩ·cm": 0.1, "states at the Fermi level, per eV and atom": 0.39, "the perfect crystal's states there": 0.45}}, "the methods' range, as % of their mean": 23, "the resistivity over the number of defects for each 100 of all the sites, µΩ·cm": {"r²SCAN": 0.33, "PBEsol": 0.27, "LDA": 0.26}, "each element's rough share of the states at the Fermi level within the atoms' spheres, in r²SCAN, %": {"W": 88, "Nb": 12}, "the relaxed cells, in PBEsol": {"density, g/cm³": 18.2, "the perfect crystal's density, g/cm³": 19.7, "swelling over the perfect crystal with as many sites, % by volume (unsure by 0.5 points or more)": 1.4, "the largest principal strain of any cell against the perfect crystal, at equal volumes, % (unsure by up to 2 points)": 0.1, "rms move of the atoms from their sites, Å": 0.02, "shortest and typical distance from an atom of the first element to the nearest of the second, Å": {"Nb–Nb": [2.74, 2.96], "Nb–W": [2.71, 2.73], "W–W": [2.68, 2.71]}}, "the first cell": {"vectors, Å": [[-3.155, -6.315, -12.637], [3.156, -12.628, 6.317], [-14.21, -1.579, 4.742]], "atoms, Å": [["Nb", -1.58, -14.21, -7.9], ["Nb", -12.63, -12.62, -6.31], ["Nb", -12.63, -18.95, 0.0], ["Nb", -9.46, -15.78, -3.15], ["Nb", -14.2, -14.2, -1.57], ["Nb", -9.47, -9.46, -6.32], ["Nb", -1.59, -7.9, -7.91], ["Nb", 0.0, -12.64, -3.15], ["Nb", -6.32, -15.79, 3.16], ["Nb", -0.01, -12.63, 0.01], ["Nb", -14.21, -7.88, -1.58], ["Nb", -12.61, -9.47, 0.0], ["Nb", -3.17, -6.32, -3.16], ["Nb", -3.16, -12.63, 3.16], ["Nb", -12.63, -9.46, 3.16], ["Nb", -11.05, -11.06, 4.74], ["Nb", -3.16, -6.32, 0.01], ["Nb", -6.31, -12.64, 6.32], ["Nb", -9.47, -6.31, 3.15], ["Nb", -6.31, -6.31, 3.15], ["Nb", -1.58, -1.58, -1.57], ["Nb", -9.47, -12.63, 9.47], ["Nb", -6.31, -9.47, 6.31], ["Nb", -1.58, -7.89, 4.75], ["W", -9.46, -18.95, -3.15], ["W", -7.85, -17.37, -4.73], ["W", -6.32, -15.79, -6.31], ["W", -6.31, -18.94, -3.16], ["W", -4.72, -17.37, -4.73], ["W", -3.16, -15.81, -6.29], ["W", -1.59, -17.37, -4.73], ["W", -14.21, -14.2, -4.74], ["W", -14.22, -17.36, -1.56], ["W", -12.62, -15.79, -3.16], ["W", -11.05, -14.19, -4.73], ["W", -9.47, -12.62, -6.31], ["W", -7.87, -11.04, -7.89], ["W", -6.31, -9.46, -9.47], ["W", -4.74, -7.89, -11.05], ["W", -11.03, -17.36, -1.56], ["W", -7.87, -14.19, -4.73], ["W", -6.32, -12.62, -6.3], ["W", -4.74, -11.04, -7.89], ["W", -3.17, -9.48, -9.48], ["W", -7.87, -17.37, -1.57], ["W", -6.31, -15.79, -3.15], ["W", -4.74, -14.21, -4.73], ["W", -3.17, -12.61, -6.29], ["W", -1.59, -11.04, -7.91], ["W", -4.73, -17.36, -1.58], ["W", -3.16, -15.79, -3.15], ["W", -1.6, -14.23, -4.73], ["W", -0.01, -15.79, -3.14], ["W", -15.79, -9.48, -6.32], ["W", -14.18, -7.91, -7.9], ["W", -14.21, -11.04, -4.74], ["W", -12.63, -9.46, -6.33], ["W", -11.05, -7.87, -7.9], ["W", -12.61, -12.62, -3.17], ["W", -11.04, -11.04, -4.71], ["W", -7.88, -7.88, -7.9], ["W", -6.32, -6.31, -9.47], ["W", -12.61, -15.8, 0.01], ["W", -11.04, -14.2, -1.57], ["W", -9.46, -12.62, -3.15], ["W", -7.88, -11.05, -4.73], ["W", -6.31, -9.47, -6.32], ["W", -4.74, -7.89, -7.9], ["W", -3.18, -6.32, -9.47], ["W", -11.04, -17.35, 1.6], ["W", -9.46, -15.79, 0.01], ["W", -7.88, -14.2, -1.57], ["W", -6.32, -12.63, -3.16], ["W", -4.74, -11.05, -4.74], ["W", -3.18, -9.48, -6.31], ["W", -7.9, -17.37, 1.57], ["W", -6.31, -15.78, 0.0], ["W", -4.74, -14.21, -1.58], ["W", -3.17, -12.63, -3.15], ["W", -1.6, -11.04, -4.74], ["W", -3.16, -15.79, 0.0], ["W", -1.6, -14.23, -1.58], ["W", -0.01, -15.79, 0.0], ["W", -14.19, -7.89, -4.74], ["W", -12.62, -6.31, -6.31], ["W", -14.21, -11.06, -1.58], ["W", -12.61, -9.47, -3.18], ["W", -11.05, -7.88, -4.74], ["W", -9.47, -6.31, -6.32], ["W", -12.61, -12.62, -0.01], ["W", -11.03, -11.06, -1.59], ["W", -9.46, -9.47, -3.16], ["W", -7.89, -7.89, -4.73], ["W", -6.32, -6.31, -6.32], ["W", -4.74, -4.74, -7.89], ["W", -12.61, -15.81, 3.17], ["W", -11.04, -14.21, 1.58], ["W", -9.46, -12.63, 0.0], ["W", -7.89, -11.05, -1.58], ["W", -6.31, -9.47, -3.16], ["W", -4.75, -7.9, -4.75], ["W", -3.18, -6.31, -6.31], ["W", -9.47, -15.79, 3.16], ["W", -7.9, -14.2, 1.57], ["W", -6.32, -12.63, -0.01], ["W", -4.75, -11.06, -1.58], ["W", -3.17, -9.48, -3.16], ["W", -1.59, -7.91, -4.74], ["W", -4.74, -14.21, 1.56], ["W", -3.17, -12.64, 0.0], ["W", -1.61, -11.04, -1.58], ["W", -0.02, -9.49, -3.15], ["W", -1.58, -14.23, 1.58], ["W", 1.59, -14.21, 1.59], ["W", -15.8, -6.3, -3.16], ["W", -12.61, -6.3, -3.17], ["W", -11.03, -7.88, -1.6], ["W", -9.47, -6.32, -3.16], ["W", -7.89, -4.75, -4.75], ["W", -12.62, -12.63, 3.15], ["W", -11.03, -11.07, 1.57], ["W", -9.46, -9.47, -0.01], ["W", -7.89, -7.9, -1.59], ["W", -6.33, -6.32, -3.17], ["W", -4.75, -4.73, -4.75], ["W", -11.05, -14.22, 4.74], ["W", -9.46, -12.64, 3.14], ["W", -7.89, -11.06, 1.56], ["W", -6.31, -9.48, -0.01], ["W", -4.76, -7.92, -1.58], ["W", -1.58, -4.72, -4.74], ["W", -9.47, -15.79, 6.32], ["W", -7.91, -14.22, 4.73], ["W", -6.32, -12.63, 3.15], ["W", -4.75, -11.05, 1.56], ["W", -3.17, -9.48, 0.0], ["W", -1.57, -7.91, -1.57], ["W", -4.73, -14.22, 4.75], ["W", -1.58, -11.04, 1.58], ["W", -0.02, -9.48, 0.01], ["W", -1.57, -14.22, 4.75], ["W", -0.01, -12.62, 3.16], ["W", 1.57, -11.05, 1.6], ["W", -14.21, -4.73, -1.57], ["W", -14.23, -7.87, 1.59], ["W", -12.62, -6.29, 0.01], ["W", -11.06, -4.75, -1.57], ["W", -11.04, -7.88, 1.56], ["W", -9.47, -6.32, -0.01], ["W", -7.89, -4.75, -1.58], ["W", -6.31, -3.16, -3.16], ["W", -9.46, -9.47, 3.14], ["W", -7.89, -7.92, 1.55], ["W", -6.32, -6.32, -0.01], ["W", -4.76, -4.72, -1.58], ["W", -3.16, -3.16, -3.17], ["W", -11.05, -14.21, 7.88], ["W", -9.47, -12.64, 6.32], ["W", -7.91, -11.06, 4.71], ["W", -6.31, -9.47, 3.15], ["W", -4.74, -7.91, 1.58], ["W", -1.56, -4.72, -1.58], ["W", -7.89, -14.23, 7.9], ["W", -4.73, -11.05, 4.72], ["W", -3.17, -9.48, 3.15], ["W", -1.58, -7.9, 1.59], ["W", -0.01, -6.3, 0.01], ["W", -3.15, -12.63, 6.33], ["W", -1.57, -11.05, 4.75], ["W", -0.01, -9.48, 3.15], ["W", -0.02, -12.62, 6.34], ["W", 1.57, -11.05, 4.75], ["W", -14.2, -4.74, 1.57], ["W", -12.63, -6.3, 3.16], ["W", -11.06, -4.73, 1.57], ["W", -9.47, -3.16, 0.0], ["W", -12.64, -9.46, 6.33], ["W", -11.07, -7.9, 4.75], ["W", -7.89, -4.72, 1.55], ["W", -6.32, -3.16, 0.0], ["W", -11.06, -11.05, 7.88], ["W", -9.47, -9.47, 6.32], ["W", -7.89, -7.91, 4.73], ["W", -4.73, -4.71, 1.58], ["W", -3.17, -3.16, 0.01], ["W", -7.91, -11.05, 7.9], ["W", -4.72, -7.89, 4.74], ["W", -3.17, -6.3, 3.16], ["W", -1.57, -4.72, 1.6], ["W", 0.0, -3.17, 0.01], ["W", -0.01, -6.29, 3.15], ["W", -12.62, -3.16, 3.16], ["W", -12.64, -6.31, 6.32], ["W", -11.08, -4.71, 4.74], ["W", -9.47, -3.15, 3.16], ["W", -7.88, -1.59, 1.59], ["W", -7.89, -4.71, 4.74], ["W", -6.31, -3.15, 3.15], ["W", -4.73, -1.57, 1.59], ["W", -0.01, -0.01, 0.01]]}, "notes_on_the_results": {"doubts": ["In r²SCAN, PBEsol and LDA a higher range of η moves the value by over 20%."]}, "run_times": ["relaxations with the learned potential PET-MAD, and not DFT, 4 runs (200 atoms): 20 to 24 s each on 4 vCPUs (AMD EPYC).", "PBEsol relaxation, in VASP, 4 runs (200 atoms): 775 to 1,558 s each on 32 vCPUs (AMD EPYC, Intel Xeon).", "r²SCAN single point with optical matrix elements, in VASP, 6 runs (200 atoms): 2,029 to 4,311 s each on 32 vCPUs (AMD EPYC).", "PBEsol single point with optical matrix elements, in VASP, 6 runs (200 atoms): 1,462 to 4,051 s each on 32 vCPUs (AMD EPYC, Intel Xeon).", "LDA single point with optical matrix elements, in VASP, 6 runs (200 atoms): 1,051 to 4,046 s each on 32 vCPUs (AMD EPYC, Intel Xeon)."]}